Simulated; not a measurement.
{"formula": "CuPdO3", "space_group": "P-1", "property": "band gap", "method": {"name": "HSE06, without phonons or spin–orbit coupling", "program": "dft", "known_error": "In our tests on nine magnetic oxides of copper, HSE06's gap was always wider than the measured one, by 1.4 eV on average."}, "notes": ["HSE06's band edges were sought on its k-mesh, at points where the ground state's bands lie at or near their edges, and where its own levels pointed to a narrower gap. So a place that symmetry doesn't fix is usually taken from those bands, and is only rough.", "Coordinates of k are in the reciprocal axes of the conventional cell.", "The remaining notes are on the crystal's structure and ground state.", "r²SCAN binds monovalent Cu in oxides too weakly against divalent Cu and the metal, by about 0.1 eV for each Cu atom in our test against measurement. So it makes Cu₂O unstable against CuO and Cu, though the real one is stable.", "r²SCAN can choose the wrong magnetic order, or give one to a crystal that really has none."], "caution": "The crystal's structure or ground state is in some doubt; see the notes after the results.", "values": {"band_gap_eV": 2.38, "gap_type": "indirect", "valence_top_at": "near k = (0.23, 0.35, −0.14)", "conduction_bottom_at": "zone-boundary point k = (0, 0.5, 0)", "least_direct_gap_eV": 2.5, "least_direct_gap_at": "near k = (0.07, 0.44, 0.14)", "sizes_of_the_largest_moments_within_atomic_spheres_μB": {"Cu": 0.73}}, "structure": {"cell": {"a": 4.956, "b": 5.094, "c": 5.248, "alpha": 64.69, "beta": 89.13, "gamma": 63.74}, "sites": [["Cu", "2i", 0.1411, 0.2271, 0.4339], ["Pd", "2i", 0.3383, 0.8149, 0.0244], ["O", "2i", 0.0515, 0.0027, 0.2561], ["O", "2i", 0.2693, 0.2774, 0.762], ["O", "2i", 0.4286, 0.342, 0.2398]], "relaxed_in": "r²SCAN", "starting_structure": "a calculated one from the Open Quantum Materials Database"}, "ground_state": {"method": "r²SCAN", "program": "dft", "energy_above_hull_meV_per_atom": 28, "band_gap_eV": 0.6, "magnetic_order": "antiferromagnetic", "kind_of_order_is_decided_in_this_method": false}, "notes_on_the_results": {"notes": ["The remaining notes are on the crystal's structure and ground state.", "The crystal's relaxation began in space group R-3 with 10 atoms in the primitive cell, and didn't keep that symmetry.", "Another structure of this formula, one from Alexandria in space group Cmmm, lies 28 meV per atom below the crystal.", "The magnetic order is undecided, since the states that were compared may fill their orbitals differently.", "Against the structure on which the magnetic orders were first compared, the lowest one's relaxation strains the crystal by up to 9.4% and shifts atoms by up to 0.13 Å."]}, "run_times": {"this_property": ["HSE06 single point with band energies (10 atoms, 80 k-points, bands at 9 k-points, spin-polarised): 64 s on 16 vCPUs (Intel Xeon)."]}}